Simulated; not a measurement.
{"formula": "Sc6MgCu5", "space_group": "Cmmm", "property": "plasma frequency and Fermi velocity", "method": {"name": "r²SCAN", "program": "The DFT code and BoltzTraP2 26.3.1", "known_error": "In our tests on 28 metals, its plasma frequencies missed the measured ones by 13% in the median and were mostly too high, most of all in the magnets Fe and FeSn, at 1.7 and 2.6 times the measured."}, "notes": ["BoltzTraP2 interpolated the bands from 7756 irreducible k-points. The sums over the Fermi surface are at 300 K, without spin–orbit coupling. The plasma frequency is Drude's, unscreened. All electrons are taken to have one mean free path λ, which isn't calculated. Correlations that make electrons heavier are left out."], "values": {"plasma_frequency_eV": 4.02, "rms_fermi_velocity_1e5_m_per_s": 4.02, "resistivity_times_mean_free_path_1e-16_ohm_m2": 12.8, "lowest_plasma_frequency_eV": 3.92, "highest_plasma_frequency_eV": 4.09, "resistivity_times_mean_free_path_along_best_axis_1e-16_ohm_m2": 12.1, "resistivity_times_mean_free_path_along_worst_axis_1e-16_ohm_m2": 13.5}, "structure": {"cell": {"a": 4.636, "b": 13.983, "c": 6.598}, "sites": [["Sc", "4k", 0, 0, 0.2668], ["Sc", "8n", 0, 0.3271, 0.2547], ["Mg", "2b", 0.5, 0, 0], ["Cu", "2c", 0.5, 0, 0.5], ["Cu", "4i", 0, 0.1528, 0], ["Cu", "4j", 0, 0.1666, 0.5]], "relaxed_in": "r²SCAN", "starting_structure": "a calculated one from the Alexandria database"}, "ground_state": {"method": "r²SCAN", "program": "dft", "energy_above_hull_meV_per_atom": 37, "magnetic_order": "none"}, "notes_on_the_results": {"notes": ["The plasma frequency is 4.09 eV along a, 4.06 along b and 3.92 along c, with a root mean square of 4.02. On their own k-mesh, these sums have 0.68 states per eV and atom at the Fermi level.", "The resistivity times λ is 12.1 × 10⁻¹⁶ Ω m² along a, 12.8 along b and 13.5 along c, with a harmonic mean of 12.8."]}, "run_times": {"this_property": ["r²SCAN single point with band energies, 21 runs (12 atoms, 192 k-points): from 10 s (bands at 72 k-points) to 41 s (bands at 969 k-points) on 16 vCPUs, summing to 9.4 min.", "BoltzTraP2, band interpolation and Boltzmann transport, 5 runs (12 atoms, 10 bands): from 4 s (72 irreducible k-points) to 58 s (2,940 irreducible k-points) on 4 vCPUs (AMD EPYC), summing to 81 s.", "BoltzTraP2, band interpolation and Boltzmann transport (12 atoms, 10 bands, 7,756 irreducible k-points): 3.0 min on 32 vCPUs (AMD EPYC).", "Together these used 4.2 vCPU-hours."]}}